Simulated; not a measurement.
{"formula": "Ca2AuZn4Si3", "space_group": "P-4m2", "property": "orbital make-up of the electronic states", "method": {"name": "r²SCAN, with Löwdin's projections of the states", "program": "our DFT code", "known_error": "In our tests on 61 crystals, our DFT code and VASP agreed within 0.05 eV on a centre and 1 point on a share nine times in ten, but another choice of orbitals often changes a share by 10 to 60% of itself, and typically moves a centre by 0.1 eV, or by 0.3 for an early metal's d and 0.7 for a metal's p."}, "notes": ["Our DFT code projects the states on free atoms' orbitals, made orthogonal by Löwdin's method, and our own script averages over energy, so counts and shares are approximate.", "A shell's centre is the mean energy of the middle 80% of its filled states, over all its element's atoms, and its marks are the means around their 10% and 90% points. Its count includes its share of the bonds, so a formally empty shell has one too.", "In our tests against measurement (in arXiv:1505.05245 and arXiv:2007.11150), r²SCAN put the d states of Zn and Cd 1.6 to 3.2 eV too high.", "Energies are from the Fermi level, and states are counted down to −12 eV, or −17 for Zn 3d and Si 3p. A shell may have gaps between its marks, so its centre is a mean and needn't be a level. Weight in a distant band can pull a mark far out, and the centre too.", "Densities of states are of both spins, and are converged to about 5%, except beside narrow peaks and in dips. Those at the Fermi level are averaged over about 0.1 eV, so beside a steep edge they take in its tail.", "The rest of the states lies in shells that aren't named, such as most elements' outer s, or in no orbital, as between the atoms. Most metals' empty p shells aren't projected on, so their neighbours' counts and shares take in part of that weight.", "The empty d shell of Ca is projected on for the shares, and not for the counts.", "The d shell of Ca is wide enough to take in part of the neighbours' states, so its weight at the Fermi level can be too high.", "These states are calculated without spin–orbit coupling, which would split Au 5d."], "values": {"filled_shells": {"Au 5d": {"electrons_per_atom": 9.7, "centre_eV": -5.07, "lower_mark_eV": -6.9, "upper_mark_eV": -3.5}, "Zn 3d": {"electrons_per_atom": 10.0, "centre_eV": -7.82, "lower_mark_eV": -8.2, "upper_mark_eV": -7.3}, "Si 3p": {"electrons_per_atom": 4.0, "centre_eV": -3.06, "lower_mark_eV": -6.8, "upper_mark_eV": -0.8}}, "states_at_the_fermi_level_per_eV_per_atom": 0.23, "mean_states_per_eV_per_atom_in_ranges_from_the_fermi_level": {"−1.5 to 0 eV": 0.33, "−0.3 to 0 eV": 0.23, "0 to 0.3 eV": 0.24, "0 to 1.5 eV": 0.19}, "shares_at_the_fermi_level_percent": {"Si 3p": 39, "Ca 3d": 21, "Au 5d": 3, "Zn 3d": 2, "the rest": 35}, "states_at_the_fermi_level_per_eV_per_atom_of_its_element": {"Ca 3d": 0.24, "Au 5d": 0.07, "Zn 3d": 0.011, "Si 3p": 0.3}}, "structure": {"cell": {"a": 4.103, "c": 10.743}, "sites": [["Ca", "2g", 0, 0.5, 0.2522], ["Au", "1a", 0, 0, 0], ["Zn", "1c", 0.5, 0.5, 0.5], ["Zn", "1d", 0, 0, 0.5], ["Zn", "2g", 0, 0.5, 0.857], ["Si", "1b", 0.5, 0.5, 0], ["Si", "2g", 0, 0.5, 0.6351]], "relaxed_in": "r²SCAN", "starting_structure": "a calculated one from the Alexandria database"}, "ground_state": {"method": "r²SCAN", "program": "our DFT code", "energy_above_hull_meV_per_atom": 66, "magnetic_order": "none"}, "notes_on_the_results": {"notes": ["Within 1.5 eV of the Fermi level the density of states, per eV and atom and averaged over about 0.1 eV, is highest (0.42) at −0.65 eV. Within 1.5 eV of the Fermi level it is lowest (0.12) at +0.90 eV."]}, "run_times": {"this_property": ["Our DFT code, r²SCAN single point with density of states, 2 runs (10 atoms, 324 k-points, 1,536-point k-mesh for the density of states): 26 s each on 16 vCPUs (AMD EPYC).", "Of these, the runs added for the analysis of the shells (methods run: r²SCAN) used 6.9 vCPU-minutes.", "Of these, the runs added for the analysis of the Fermi level (methods run: r²SCAN) used 6.9 vCPU-minutes.", "A calculation may also rest on runs that weren't added for it."]}}